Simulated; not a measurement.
{"conductor": "Mo (bcc)", "grain_boundary": "asymmetric 52.2° boundary (3 -4 0)/(2 -11 10) (Σ75)", "guest": "O", "series": ["One O atom in each repeat of the asymmetric 52.2° boundary (3 -4 0)/(2 -11 10) (Σ75) of Mo (bcc)"], "method_of_the_energies": "Plane-wave PAW DFT in our DFT code, at 0 K, without vibrations or spin–orbit coupling. The periodic cell has 296 atoms, and two boundaries about 16 Å apart, which an inversion makes alike. r²SCAN relaxed its atoms (to 0.015 eV/Å, on a coarser mesh, and without the program's test for saddles) and its third vector. The energies are single points on a mesh of 14 k-points in the whole zone, in a single layer along the normal, with a Gaussian smearing of 0.15 eV extrapolated to none, and with the search for lower electronic states on. Those in PBEsol and RPBE are on r²SCAN's structures, scaled evenly to each method's own bulk volume. The plane waves fade out smoothly around 540 eV in r²SCAN, 510 eV in PBEsol and 510 eV in RPBE. The segregation energy is the cost of moving the guest to the boundary from the perfect crystal, so a negative one favours the boundary. In the perfect crystal the guest has the lowest of 3 forms that r²SCAN relaxed, in holes that a learned potential proposed or in an atom's place. That cell is fixed, and has 144 sites and 64 k-points. Any of the host's atoms that are gained or lost count at the bulk's energy. The clean boundary has the same cutoffs and k-points.", "method_of_the_resistance": "Landauer transmission at zero bias between two semi-infinite perfect crystals, from plane-wave PAW DFT in our DFT code, in r²SCAN, PBEsol and LAK (the meta-GGA of Lebeda, Aschebrock and Kümmel), all on one structure. The junction's potential comes from a slab of 437 atoms, with about 15 Å or more of each crystal, k-points that span 38 Å or more, a Gaussian smearing of 0.1 eV and no search for lower electronic states. Each crystal's potential comes from a bulk run of its own. The plane waves fade out smoothly around 540 eV in r²SCAN, 510 eV in PBEsol and 570 eV in LAK. The conductance per area, G, is averaged over the electrons' energies at 300 K, with the atoms at rest, and is summed over 32 inequivalent k-points in r²SCAN, on a fixed mesh of 10×6. With G₁ and G₂ the perfect crystals' ballistic conductances, the specific resistance is 1/G − (1/G₁ + 1/G₂)/2, a formula that takes the arriving electrons' directions to be randomised. 1 fΩ m² is 10⁻¹⁵ Ω m². The junction is one boundary of the periodic cell, cut midway to the next on each side, and not relaxed again. The program's second, refined self-consistent run was left out.", "structure_found_by": "The clean boundary is the lowest that r²SCAN relaxed after a search on learned potentials. The learned potential PET-MAD relaxed one O atom in each of 250 of the boundary's holes, which gave 142 unlike sites that lie within 4 Å of its plane and beside a disturbed atom. This series takes that potential's three lowest, and others spread evenly over its ranks. This one was number 1 from the lowest, and r²SCAN relaxed it, with no annealing. The guests repeat with the cell.", "tests": "For three lone O and C atoms at such boundaries in Ru and Cu, finer meshes at the boundary changed the segregation energy by at most 0.025 eV (2.5%). A finer sum over k-points, with 15 Å of each crystal in place of 11, changed the added resistance by at most 3% of itself. Thicker grains weren't tested with a guest. Without one, grains about 1.7 times as thick changed the resistance by 7% in MoSi2, by 4% in Cu and by under 2% in seven other conductors. On 15 ordered grain boundaries in 11 conductors, 25 Å of each crystal in the slab changed the resistance by at most 0.5%. As a second code, SIESTA with TBtrans repeated 21 of our smaller general boundaries and faults in PBEsol, on the same structures and by the same formula. Of those, 9 had guests, and all were drawn at random. Our DFT code's whole resistance differed from SIESTA's by a median 0.9%, and by at most 19%.", "lab_check": "We found no usable measurement of what a known amount of an impurity adds to a boundary's resistance. On elemental metals' clean boundaries this method missed its lab check, as in earlier studies, since real polycrystals resisted up to several times as much. These energies haven't been compared with measurements.", "geometry": {"chosen": "At random, from the boundaries with unlike planes on the two sides that fit a small periodic cell, are turned by over 15° and lie over 10° from a symmetric one, leaving out those near Σ3 to Σ11. It stands for a general boundary, but isn't a draw from a real film's.", "lower grain": {"plane": "(3 -4 0)", "along_x": "[0 0 -1]"}, "upper grain": {"plane": "(2 -11 10)", "along_x": "[-1 -2 -2]"}, "disorientation_deg": 52.2, "that_smallest_equivalent_rotation's_axis_from_the_boundary's_normal_deg": 90, "sigma": 75, "largest_strain_of_either_grain_in_the_plane_percent": 0.0, "r²SCAN_lattice_constants_A": [3.151, 3.151, 3.151]}, "guests_per_nm2": 0.67, "segregation_energy_eV": {"r²SCAN": -2.89, "PBEsol": -2.85, "RPBE": -2.71}, "resistance": {"r²SCAN": {"specific_resistance_fOhm_m2": 0.958, "conductance_per_fOhm_m2": 0.5534, "perfect_crystal's_ballistic_conductance_per_fOhm_m2": {"lower grain": 1.19, "upper grain": 1.17}, "percent_of_channels_reflected": {"lower grain": 53.4, "upper grain": 52.6}, "percent_that_must_reflect_for_want_of_a_channel_at_the_same_wavevector_of_this_cell": {"lower grain": 6.0, "upper grain": 4.0}, "change_in_the_resistance_on_every_other_k_point_percent": -0.9}, "PBEsol": {"specific_resistance_fOhm_m2": 0.919, "conductance_per_fOhm_m2": 0.5742, "perfect_crystal's_ballistic_conductance_per_fOhm_m2": {"lower grain": 1.22, "upper grain": 1.21}, "percent_of_channels_reflected": {"lower grain": 53.1, "upper grain": 52.4}, "percent_that_must_reflect_for_want_of_a_channel_at_the_same_wavevector_of_this_cell": {"lower grain": 5.0, "upper grain": 4.0}, "change_in_the_resistance_on_every_other_k_point_percent": -0.5}, "LAK": {"specific_resistance_fOhm_m2": 1.01, "conductance_per_fOhm_m2": 0.5293, "perfect_crystal's_ballistic_conductance_per_fOhm_m2": {"lower grain": 1.15, "upper grain": 1.13}, "percent_of_channels_reflected": {"lower grain": 53.8, "upper grain": 53.1}, "percent_that_must_reflect_for_want_of_a_channel_at_the_same_wavevector_of_this_cell": {"lower grain": 6.0, "upper grain": 4.0}, "change_in_the_resistance_on_every_other_k_point_percent": -0.9}}, "its_range_across_methods_as_percent_of_their_mean": 9.4, "resistivity_that_one_such_boundary_across_a_line_every_10_nm_would_add_uOhm_cm": {"r²SCAN": 9.58, "PBEsol": 9.19, "LAK": 10.1}, "the_clean_boundary": {"r²SCAN_energy_J_m2": 2.03, "specific_resistance_fOhm_m2": {"r²SCAN": 0.945, "PBEsol": 0.906, "LAK": 0.999}}, "added_resistance": {"fOhm_m2": {"r²SCAN": 0.013, "PBEsol": 0.013, "LAK": 0.01}, "as_percent_of_the_clean": {"r²SCAN": 1.4, "PBEsol": 1.4, "LAK": 1.0}, "agreement": "It's within our margin of 1.5% in every method.", "fOhm_m2_on_every_other_k_point": {"r²SCAN": 0.008, "PBEsol": 0.009, "LAK": 0.003}}, "the_boundary": {"about": "In r²SCAN, against the perfect crystal with as many atoms. An atom is disturbed if its dozen or so nearest neighbours lie, as a root mean square, over 0.27 Å from their places on either side. Those counts, the distances and the holes are of the host's atoms alone. A guest's neighbours reach to 1.25 times its shortest bond to another element, allowing for the atoms' sizes.", "guests": [{"height_over_the_boundary's_plane_A": 0.0, "neighbours_A": [["Mo", 2.05], ["Mo", 2.08], ["Mo", 2.13], ["Mo", 2.14], ["Mo", 2.16]], "Voronoi_volume_A3": 12.0, "Bader_charge_e": -1.24}], "the_guest_in_the_bulk": {"sort": "an added atom", "neighbours_A": [["Mo", 1.94], ["Mo", 1.94], ["Mo", 2.12], ["Mo", 2.2], ["Mo", 2.28], ["Mo", 2.42]], "Voronoi_volume_A3": 9.8, "Bader_charge_e": -1.28}, "farthest_that_a_host_atom_moved_A": 0.34, "with_the_guests": {"repeat's_area_A2": 148.9, "excess_volume_A3_per_A2": 0.27, "disturbed_atoms_per_nm2": 31.6, "thickness_of_their_layer_A": 5.2, "change_in_pairs_within_3.8_A_per_nm2": {"Mo–Mo": -10.7}, "shortest_distances_A": {"Mo–Mo": {"here": 2.39, "in_the_bulk": 2.73}}, "roomiest_hole's_distance_to_its_atoms_A": {"here": 2.23, "in_the_bulk": 1.76}}, "clean": {"repeat's_area_A2": 148.9, "excess_volume_A3_per_A2": 0.23, "disturbed_atoms_per_nm2": 31.6, "thickness_of_their_layer_A": 5.2, "change_in_pairs_within_3.8_A_per_nm2": {"Mo–Mo": -7.4}, "shortest_distances_A": {"Mo–Mo": {"here": 2.39, "in_the_bulk": 2.73}}, "roomiest_hole's_distance_to_its_atoms_A": {"here": 2.23, "in_the_bulk": 1.76}}}, "structure": {"repeat_in_the_plane_A": [[9.4523, 0.0, 0.0], [-3.1508, 15.7539, 0.0]], "lower_crystal": {"fills_the_heights_below_A": -0.158, "vectors_A": [[-3.1508, 0.0, 0.0], [0.0, -15.7539, 0.0], [1.5754, -2.2055, 0.3151]], "atoms_A": [["Mo", 4.726, 7.877, 0.0]]}, "atoms_between_A": [["Mo", 4.726, 7.88, -0.002], ["Mo", -1.575, 7.877, 0.0], ["Mo", 1.576, 7.874, 0.002], ["Mo", 6.324, 5.677, 0.303], ["Mo", 3.174, 5.679, 0.304], ["Mo", 0.025, 5.676, 0.311], ["Mo", 4.759, 3.473, 0.613], ["Mo", 1.607, 3.472, 0.614], ["Mo", 7.911, 3.47, 0.618], ["Mo", 0.013, 1.255, 0.931], ["Mo", 6.316, 1.253, 0.934], ["Mo", 3.166, 1.255, 0.935], ["Mo", -1.592, 14.805, 1.265], ["Mo", 4.707, 14.805, 1.271], ["Mo", 1.557, 14.807, 1.275], ["Mo", -0.039, 12.615, 1.584], ["Mo", 6.263, 12.613, 1.587], ["Mo", 3.111, 12.606, 1.596], ["Mo", -1.617, 10.4, 1.892], ["Mo", 4.69, 10.402, 1.905], ["Mo", 1.542, 10.39, 1.904], ["Mo", 6.287, 8.179, 2.21], ["Mo", 0.003, 8.178, 2.21], ["Mo", 3.152, 8.178, 2.223], ["Mo", 7.912, 5.987, 2.528], ["Mo", 4.757, 5.995, 2.532], ["Mo", 1.61, 5.982, 2.535], ["Mo", 6.354, 3.808, 2.806], ["Mo", 3.205, 3.806, 2.808], ["Mo", 0.051, 3.802, 2.81], ["Mo", 1.61, 1.568, 3.096], ["Mo", 4.767, 1.571, 3.107], ["Mo", 7.908, 1.561, 3.109], ["Mo", 6.265, 15.11, 3.493], ["Mo", 3.106, 15.109, 3.505], ["Mo", -0.025, 15.1, 3.508], ["Mo", 1.498, 12.934, 3.798], ["Mo", 4.654, 12.952, 3.799], ["Mo", -1.647, 12.946, 3.801], ["Mo", -0.077, 10.747, 4.06], ["Mo", 6.218, 10.74, 4.075], ["Mo", 3.073, 10.71, 4.092], ["Mo", -1.613, 8.479, 4.356], ["Mo", 1.605, 8.455, 4.413], ["Mo", 4.701, 8.49, 4.44], ["Mo", 6.379, 6.265, 4.783], ["Mo", 3.227, 6.281, 4.793], ["Mo", 0.076, 6.252, 4.813], ["Mo", 4.852, 4.13, 5.013], ["Mo", 1.696, 4.116, 5.029], ["Mo", 8.004, 4.118, 5.032], ["Mo", 3.25, 1.887, 5.182], ["Mo", 0.112, 1.886, 5.185], ["Mo", 6.413, 1.902, 5.202], ["Mo", 1.497, 15.39, 5.737], ["Mo", -1.71, 15.418, 5.764], ["Mo", 4.595, 15.378, 5.815], ["Mo", 2.947, 13.219, 6.056], ["Mo", 6.13, 13.324, 6.11], ["Mo", -0.211, 13.275, 6.123], ["Mo", 1.391, 11.017, 6.204], ["Mo", 4.558, 11.107, 6.221], ["Mo", -1.782, 11.088, 6.225], ["Mo", -0.102, 8.792, 6.338], ["Mo", 6.259, 8.755, 6.484], ["Mo", 3.179, 8.752, 6.664], ["Mo", 4.943, 6.565, 7.127], ["Mo", 8.106, 6.599, 7.206], ["Mo", 3.451, 4.303, 7.228], ["Mo", 8.165, 1.927, 7.238], ["Mo", 1.791, 6.416, 7.247], ["Mo", 0.268, 4.203, 7.268], ["Mo", 1.913, 1.975, 7.275], ["Mo", 6.618, 4.414, 7.288], ["Mo", 5.047, 2.182, 7.314], ["O", 4.735, 0.187, 7.8], ["Mo", 1.103, 8.846, 8.405], ["Mo", -1.595, 9.507, 8.445], ["Mo", 2.633, 11.114, 8.455], ["Mo", 5.216, 10.204, 8.475], ["Mo", 4.167, 13.285, 8.498], ["Mo", -0.038, 11.733, 8.513], ["Mo", 6.765, 12.425, 8.528], ["Mo", 1.453, 13.969, 8.591], ["Mo", -1.239, 14.682, 8.634], ["Mo", 5.656, 15.457, 8.762], ["Mo", 6.28, 0.416, 9.129], ["Mo", 3.403, 1.065, 9.25], ["Mo", 0.712, 1.963, 9.443], ["Mo", 7.577, 2.779, 9.484], ["Mo", 2.296, 4.145, 9.56], ["Mo", 4.934, 3.434, 9.573], ["Mo", -0.315, 4.964, 9.676], ["Mo", 3.926, 6.338, 9.709], ["Mo", 6.505, 5.665, 9.717], ["Mo", 1.378, 7.002, 10.12], ["Mo", -1.205, 7.765, 10.211], ["Mo", 5.623, 8.462, 10.246], ["Mo", 3.059, 9.259, 10.421], ["Mo", 0.431, 10.052, 10.602], ["Mo", 7.255, 10.757, 10.656], ["Mo", 4.63, 11.496, 10.697], ["Mo", 2.003, 12.259, 10.77], ["Mo", -0.646, 12.976, 10.825], ["Mo", 6.179, 13.704, 10.9], ["Mo", 3.555, 14.429, 11.015], ["Mo", 0.89, 15.132, 11.143], ["Mo", 1.384, 0.113, 11.271], ["Mo", 8.223, 0.858, 11.421], ["Mo", 5.567, 1.588, 11.49], ["Mo", 2.924, 2.323, 11.621], ["Mo", 0.292, 3.09, 11.745], ["Mo", 7.111, 3.823, 11.819], ["Mo", 4.482, 4.558, 11.886], ["Mo", 1.883, 5.272, 12.015], ["Mo", -0.754, 6.009, 12.147], ["Mo", 6.087, 6.736, 12.211], ["Mo", 3.495, 7.481, 12.339], ["Mo", 0.882, 8.22, 12.496], ["Mo", -1.746, 8.957, 12.588], ["Mo", 5.113, 9.692, 12.685], ["Mo", 2.513, 10.442, 12.797], ["Mo", -0.127, 11.191, 12.897], ["Mo", 6.693, 11.928, 12.98], ["Mo", 4.072, 12.649, 13.074], ["Mo", 1.436, 13.382, 13.168], ["Mo", -1.205, 14.12, 13.264], ["Mo", 5.611, 14.843, 13.375], ["Mo", 2.975, 15.572, 13.483], ["Mo", 3.491, 0.555, 13.593], ["Mo", 0.856, 1.286, 13.711], ["Mo", 7.663, 2.02, 13.812], ["Mo", 5.039, 2.759, 13.912], ["Mo", 2.419, 3.494, 14.019], ["Mo", -0.212, 4.23, 14.126], ["Mo", 6.608, 4.965, 14.229], ["Mo", 4.003, 5.704, 14.328], ["Mo", 1.389, 6.434, 14.448], ["Mo", -1.238, 7.17, 14.555], ["Mo", 5.599, 7.913, 14.662], ["Mo", 2.996, 8.652, 14.772], ["Mo", 0.373, 9.392, 14.88], ["Mo", 7.198, 10.13, 14.989], ["Mo", 4.582, 10.87, 15.091], ["Mo", 1.96, 11.602, 15.192], ["Mo", -0.669, 12.338, 15.293], ["Mo", 6.151, 13.07, 15.394], ["Mo", 3.521, 13.803, 15.495], ["Mo", 0.885, 14.533, 15.598], ["Mo", -1.75, 15.264, 15.706]], "upper_crystal": {"fills_the_heights_above_A": 15.759, "vectors_A": [[-9.4523, 0.0, 0.0], [3.1508, -15.7539, 0.0], [-2.6256, 0.7352, 0.105]], "atoms_A": [["Mo", 1.4, -0.49, 15.706]]}}, "run_times": ["relaxations of the guest in the boundary's holes, on the learned potential PET-MAD (296 atoms): 1,130 s on 32 vCPUs (AMD EPYC).", "r²SCAN relaxation of the boundary with its guest, in our DFT code (296 atoms): 22 s on one H200.", "r²SCAN single points of the grains' perfect crystals, in our DFT code, 2 runs (1 atoms): 7 to 11 s each on one H200.", "r²SCAN relaxation of the clean boundary, in our DFT code (294 atoms): 13 s on one H200.", "relaxations of the guest in the perfect crystal's holes, on the learned potential PET-MAD (145 atoms): 72 s on 32 vCPUs (AMD EPYC).", "r²SCAN relaxation of the guest in the perfect crystal, in our DFT code, 3 runs (144 to 145 atoms): 22 to 33 s each on one H200.", "r²SCAN single point of the perfect supercell, in our DFT code, 2 runs (144 atoms): 8 to 79 s each on one H200.", "r²SCAN single point of the guest in the perfect crystal, in our DFT code (145 atoms): 90 s on one H200.", "PBEsol relaxation of the bulk, in our DFT code (1 atoms): 7 s on 16 vCPUs (AMD EPYC).", "PBEsol single point of the guest in the perfect crystal, in our DFT code (145 atoms): 57 s on one H200.", "PBEsol single point of the perfect supercell, in our DFT code (144 atoms): 38 s on one H200.", "RPBE relaxation of the bulk, in our DFT code (1 atoms): 9 s on 16 vCPUs (AMD EPYC).", "RPBE single point of the guest in the perfect crystal, in our DFT code (145 atoms): 58 s on one H200.", "RPBE single point of the perfect supercell, in our DFT code (144 atoms): 38 s on one H200.", "r²SCAN single point of the bicrystal with its guests, in our DFT code (296 atoms): 166 s on one H200.", "PBEsol single point of the bicrystal with its guests, in our DFT code (296 atoms): 98 s on one H200.", "PBEsol single points of the grains' perfect crystals, in our DFT code (1 atoms): 12 s on one H200.", "RPBE single point of the bicrystal with its guests, in our DFT code (296 atoms): 92 s on one H200.", "RPBE single points of the grains' perfect crystals, in our DFT code (1 atoms): 12 s on one H200.", "r²SCAN single point of the bicrystal, in our DFT code (294 atoms): 154 s on one H200.", "PBEsol single point of the bicrystal, in our DFT code (294 atoms): 83 s on one H200.", "RPBE single point of the bicrystal, in our DFT code (294 atoms): 97 s on one H100.", "r²SCAN transmission in our DFT code, 2 runs (436 to 437 atoms): 517 to 521 s each on one H200.", "PBEsol transmission in our DFT code, 2 runs (436 to 437 atoms): 451 to 462 s each on one H200.", "LAK transmission in our DFT code, 2 runs (436 to 437 atoms): 575 to 591 s each on one H200.", "r²SCAN relaxation of the boundary with its guests taken out again, in our DFT code (294 atoms): 24 s on one H200."]}